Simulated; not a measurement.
{"material": "amorphous Si₀.₇Al₀.₃O₁.₈₅ on monolayer MoS₂", "family": "amorphous insulators on monolayer channels", "design": {"channel": "MoS2", "host": "Si", "guest": "Al", "share": 0.3, "nitrogen": 0}, "what": "one periodic stack of amorphous Si₀.₇Al₀.₃O₁.₈₅ and monolayer MoS₂, with two interfaces", "formula": "Al14Mo12H8O89S24Si32", "method": "A stack is periodic, with one perfect trigonal prismatic sheet of 12 formula units between the two faces of a film of the insulator. The film was melted and quenched alone by the learned potential PET-MAD, with every mass set to 25 u, and four hydrogens on each face, which extra anions balance (two H₂O in an oxide). Restraints kept it within 21 Å, the anions apart, and each hydrogen on an anion near its face. That potential, with D3's dispersion, laid the sheet on the film and set the stack's height. Then r²SCAN+rVV10 relaxed its atoms for up to about eight steps at Γ, and r²SCAN at one other k-point lined up the sheet and the film's middle by the potentials at their atoms. The insulator's edges are medians over 6 cells of the glass alone, which PET-MAD quenched and r²SCAN relaxed. They are from PBE0 with 1/ε∞ of exact exchange, in one snapshot of PET-MAD's zero-point and 300 K vibrations. The sheet is cut from the 2H crystal, as r²SCAN+rVV10 relaxes that. Its edges are the free sheet's in HSE06, each moved as spin–orbit coupling moves r²SCAN's. The code is our DFT code, but for the crystal, the spin–orbit shifts and the glass's ε∞, which are VASP's.", "check_against_measurements": {"summary": "This method failed its check, against 20 barriers for holes by photoemission on MoS₂ and WS₂ of one or more layers. A change of insulator was 1.31 eV off (root mean square), where 0.5 was allowed and predicting no change gives 1.28. The values were 1.0 eV off, and the worst, one each of TiO₂ and ZnO, 2.5 eV. Three changes of channel on silica were 0.95 eV off, against 0.57. Six conduction edges by internal photoemission were from 0.4 eV too low to 1.4 eV too high. These figures are from before hydrogen was tethered to the anions in the melt. The channel's gap, which the barrier for electrons subtracts, is unchecked, as are the density, the permittivity and the bonds.", "properties": {}}, "caveats": ["The barriers rest on the dipoles of the film's faces, which the potential and the assumed amount of hydrogen set, and the standard errors leave that out. The potential feels no long-range field, and nothing keeps a film unpolarised. So a stack's barriers are for the film's middle, between faces whose own can differ by 2 eV. An insulator that is grown on a sheet may meet it quite differently, and its screening of the sheet's gap isn't included.", "A stack has a gap if r²SCAN gives it over 0.3 eV at its one k-point. The others are averaged in, and the mean is unsound if they are the majority.", "By our own rule, a cell is partly crystallised if its cations' strongest Bragg peak is over half a perfect crystal's. Glassy ones have 0.15 to 0.4 of it, and some lie between.", "The hybrid's gaps of these glasses can miss those of real films by about 2 eV either way. Silica's is 9.9 eV against a measured 8.9 (Afanas'ev and Stesmans, 2000).", "The quick quench leaves defects in some films, such as molecules of water, or silicon with under four anions."], "against_photoemission": "This very pair wasn't compared. In the check's SiO₂ on monolayer MoS₂, the insulator's conduction edge over the channel's valence edge is 1.41 eV above one group's measured value. In the check's SiO₂ on multilayer MoS₂, the insulator's conduction edge over the channel's valence edge is 0.97 eV above one group's measured value. This design may miss by another amount.", "this_stack": {"electron_barrier_ev": 2.413, "hole_barrier_ev": 4.426, "r2scan_gap_at_one_k_point_ev": 2.121}, "mean_of_all_stacks": {"electron_barrier_ev": 3.076, "hole_barrier_ev": 3.774, "percent_with_a_gap": 93.75}, "partly_crystallised": false, "strongest_bragg_peak_of_the_cations": 0.181, "closest_pair_across_without_hydrogen": {"atoms": "S–O", "angstrom": 3.01}, "hydrogens_on_no_anion": 0, "oxygens_with_two_or_more_hydrogens": 1, "silicons_with_under_four_anions": 0, "quench_ps": 13.8, "structure_from_learned_potential": {"lattice_angstrom": [[11.0, 0.0, 0.0], [-5.5, 9.526, 0.0], [0.0, 0.0, 28.215]], "sites_fractional": [["Mo", 0.162, 0.6637, 0.0535], ["S", 0.8291, 0.3316, 0.9984], ["S", 0.8294, 0.3309, 0.1087], ["Mo", 0.3299, 0.9977, 0.0536], ["S", 0.9957, 0.6636, 0.9984], ["S", 0.9965, 0.6653, 0.1087], ["Mo", 0.1623, 0.164, 0.053], ["S", 0.8295, 0.8307, 0.9983], ["S", 0.8309, 0.8323, 0.1086], ["Mo", 0.3284, 0.4971, 0.0537], ["S", 0.9958, 0.1647, 0.9981], ["S", 0.996, 0.1647, 0.1082], ["Mo", 0.4967, 0.8308, 0.0535], ["S", 0.1623, 0.4979, 0.9982], ["S", 0.1614, 0.4976, 0.1084], ["Mo", 0.497, 0.3317, 0.0538], ["S", 0.1634, 0.9974, 0.998], ["S", 0.1617, 0.9973, 0.108], ["Mo", 0.6646, 0.6646, 0.054], ["S", 0.3303, 0.3316, 0.9984], ["S", 0.3278, 0.3303, 0.1082], ["Mo", 0.8296, 0.9974, 0.0532], ["S", 0.4973, 0.6628, 0.9992], ["S", 0.4971, 0.6647, 0.1084], ["Mo", 0.6634, 0.1647, 0.0535], ["S", 0.3291, 0.8305, 0.9986], ["S", 0.3294, 0.8306, 0.1086], ["Mo", 0.8296, 0.4979, 0.0539], ["S", 0.497, 0.165, 0.9986], ["S", 0.4969, 0.1647, 0.1087], ["Mo", 0.9958, 0.8306, 0.0531], ["S", 0.6646, 0.499, 0.9992], ["S", 0.6633, 0.4983, 0.1093], ["Mo", 0.9954, 0.3313, 0.0532], ["S", 0.6633, 0.998, 0.9982], ["S", 0.6635, 0.998, 0.1084], ["O", 0.7939, 0.4193, 0.4341], ["Al", 0.7083, 0.2471, 0.4533], ["O", 0.4637, 0.3812, 0.3322], ["O", 0.7508, 0.2246, 0.7981], ["O", 0.4136, 0.6829, 0.7064], ["O", 0.4336, 0.1495, 0.8462], ["O", 0.9966, 0.3353, 0.5463], ["O", 0.8401, 0.8128, 0.5192], ["Si", 0.017, 0.8575, 0.803], ["O", 0.254, 0.6761, 0.6319], ["Si", 0.5534, 0.4006, 0.7609], ["O", 0.4497, 0.3695, 0.2049], ["O", 0.6111, 0.0165, 0.8583], ["O", 0.5169, 0.1511, 0.6562], ["O", 0.5328, 0.4887, 0.4178], ["Si", 0.9066, 0.8275, 0.4675], ["Si", 0.9048, 0.2361, 0.3189], ["Si", 0.7925, 0.3351, 0.7559], ["O", 0.143, 0.2703, 0.8131], ["O", 0.7198, 0.917, 0.5822], ["O", 0.6905, 0.9524, 0.379], ["O", 0.5277, 0.3708, 0.9069], ["O", 0.3288, 0.0032, 0.4797], ["O", 0.7478, 0.8492, 0.2812], ["Si", 0.2418, 0.6752, 0.3933], ["O", 0.9239, 0.9162, 0.6074], ["O", 0.5914, 0.4039, 0.8169], ["O", 0.697, 0.2791, 0.8793], ["O", 0.8034, 0.6597, 0.4423], ["O", 0.1838, 0.6909, 0.7634], ["Si", 0.4051, 0.4646, 0.2347], ["Si", 0.0274, 0.3275, 0.692], ["Al", 0.8795, 0.0286, 0.3894], ["O", 0.9141, 0.4916, 0.7717], ["O", 0.6572, 0.3457, 0.737], ["Si", 0.7791, 0.8954, 0.6341], ["O", 0.5499, 0.5875, 0.2591], ["O", 0.2201, 0.6816, 0.3344], ["Si", 0.5485, 0.3658, 0.5296], ["O", 0.9733, 0.9817, 0.3471], ["Si", 0.9299, 0.3325, 0.597], ["O", 0.2261, 0.7976, 0.4194], ["O", 0.612, 0.1331, 0.4085], ["Si", 0.1374, 0.0102, 0.353], ["O", 0.0952, 0.4955, 0.6943], ["O", 0.7254, 0.5299, 0.3587], ["O", 0.808, 0.188, 0.4811], ["Si", 0.5498, 0.8494, 0.8511], ["Si", 0.6279, 0.5983, 0.4583], ["Si", 0.9567, 0.2211, 0.5031], ["Si", 0.2946, 0.3151, 0.3254], ["O", 0.1921, 0.0246, 0.4067], ["O", 0.9781, 0.6175, 0.3749], ["Al", 0.5969, 0.2092, 0.6], ["Al", 0.5911, 0.6848, 0.7072], ["O", 0.4021, 0.7213, 0.3995], ["Si", 0.2439, 0.3335, 0.7636], ["O", 0.9428, 0.1442, 0.2838], ["O", 0.2985, 0.0971, 0.2063], ["O", 0.3745, 0.307, 0.7574], ["O", 0.1225, 0.911, 0.7581], ["O", 0.1362, 0.8775, 0.3307], ["Si", 0.4239, 0.121, 0.5162], ["O", 0.8211, 0.0126, 0.675], ["Al", 0.3593, 0.8292, 0.3004], ["Al", 0.5722, 0.7755, 0.398], ["O", 0.4367, 0.7812, 0.8095], ["O", 0.264, 0.8683, 0.2577], ["O", 0.3443, 0.8847, 0.6985], ["Al", 0.1676, 0.8145, 0.7224], ["Al", 0.9815, 0.1134, 0.8293], ["O", 0.2845, 0.378, 0.2747], ["O", 0.5847, 0.6682, 0.3477], ["Si", 0.5905, 0.7284, 0.2882], ["Si", 0.0893, 0.5955, 0.6515], ["O", 0.8538, 0.7809, 0.7837], ["O", 0.8723, 0.2632, 0.7213], ["O", 0.6711, 0.7397, 0.6542], ["Si", 0.8624, 0.9373, 0.5561], ["O", 0.9818, 0.4976, 0.6119], ["O", 0.4749, 0.0751, 0.5617], ["Si", 0.5131, 0.0242, 0.6821], ["O", 0.3107, 0.4647, 0.8864], ["O", 0.0052, 0.2819, 0.6378], ["Al", 0.7651, 0.0457, 0.7271], ["Si", 0.8338, 0.5486, 0.4011], ["O", 0.2326, 0.3543, 0.3695], ["O", 0.0736, 0.2728, 0.4625], ["Si", 0.5638, 0.3008, 0.8627], ["Si", 0.382, 0.7731, 0.6653], ["O", 0.0291, 0.7256, 0.8263], ["O", 0.3409, 0.5363, 0.1993], ["Si", 0.5726, 0.5119, 0.3617], ["O", 0.3815, 0.2432, 0.5277], ["O", 0.6853, 0.8293, 0.8393], ["Al", 0.0312, 0.5767, 0.3208], ["O", 0.8598, 0.0334, 0.7801], ["O", 0.469, 0.9657, 0.3378], ["Si", 0.6184, 0.0588, 0.3612], ["O", 0.4699, 0.7668, 0.2816], ["O", 0.1, 0.522, 0.8374], ["O", 0.5796, 0.2557, 0.4924], ["Si", 0.2034, 0.915, 0.4427], ["O", 0.5222, 0.9066, 0.6465], ["O", 0.662, 0.8319, 0.7451], ["Si", 0.1053, 0.8311, 0.2743], ["O", 0.7344, 0.1637, 0.3232], ["Al", 0.2028, 0.445, 0.8406], ["O", 0.8992, 0.9425, 0.4362], ["O", 0.2315, 0.1476, 0.3216], ["O", 0.0355, 0.9236, 0.2546], ["Al", 0.1076, 0.3511, 0.4075], ["O", 0.473, 0.7666, 0.8994], ["O", 0.9478, 0.2105, 0.3755], ["O", 0.2948, 0.4977, 0.7813], ["O", 0.0285, 0.9831, 0.8365], ["O", 0.0054, 0.6636, 0.2738], ["O", 0.6152, 0.3697, 0.5795], ["O", 0.8896, 0.1762, 0.8637], ["O", 0.979, 0.4011, 0.3118], ["O", 0.9486, 0.083, 0.5285], ["O", 0.0566, 0.8392, 0.4718], ["O", 0.6204, 0.737, 0.4521], ["O", 0.1338, 0.2874, 0.72], ["O", 0.5944, 0.5174, 0.5077], ["O", 0.5825, 0.5446, 0.7369], ["Al", 0.9239, 0.9753, 0.2832], ["O", 0.61, 0.0513, 0.7269], ["O", 0.0644, 0.7116, 0.6765], ["Si", 0.7438, 0.1757, 0.8527], ["O", 0.1374, 0.5198, 0.411], ["O", 0.7654, 0.2361, 0.6019], ["Si", 0.7642, 0.8578, 0.7891], ["Al", 0.338, 0.6719, 0.7652], ["Si", 0.0503, 0.6029, 0.8024], ["H", 0.3221, 0.0328, 0.2223], ["H", 0.3249, 0.6061, 0.2139], ["H", 0.3952, 0.2655, 0.2071], ["H", 0.2049, 0.0665, 0.2185], ["H", 0.3588, 0.5566, 0.9011], ["H", 0.4597, 0.4007, 0.9007], ["H", 0.5214, 0.8049, 0.929], ["H", 0.4259, 0.0682, 0.8618]]}, "structure_after_r2scan": {"lattice_angstrom": [[11.0, 0.0, 0.0], [-5.5, 9.526, 0.0], [0.0, 0.0, 28.215]], "sites_fractional": [["Mo", 0.1621, 0.6575, 0.0519], ["S", 0.8288, 0.3246, 0.9966], ["S", 0.829, 0.3238, 0.1074], ["Mo", 0.329, 0.9914, 0.0521], ["S", 0.9954, 0.6568, 0.9965], ["S", 0.996, 0.6583, 0.1073], ["Mo", 0.1618, 0.1572, 0.0516], ["S", 0.8287, 0.8239, 0.9963], ["S", 0.83, 0.8251, 0.1073], ["Mo", 0.3282, 0.4904, 0.0522], ["S", 0.9956, 0.1577, 0.9962], ["S", 0.9954, 0.1573, 0.1071], ["Mo", 0.4957, 0.8243, 0.0519], ["S", 0.1623, 0.4911, 0.9965], ["S", 0.1614, 0.4905, 0.1072], ["Mo", 0.4957, 0.3247, 0.0523], ["S", 0.1628, 0.9909, 0.9963], ["S", 0.1609, 0.9901, 0.1068], ["Mo", 0.6635, 0.6578, 0.0522], ["S", 0.329, 0.3244, 0.9969], ["S", 0.3272, 0.3234, 0.1071], ["Mo", 0.829, 0.9908, 0.0516], ["S", 0.496, 0.6558, 0.9973], ["S", 0.4966, 0.6581, 0.1071], ["Mo", 0.6621, 0.1578, 0.0519], ["S", 0.3285, 0.8247, 0.9968], ["S", 0.3292, 0.8243, 0.1074], ["Mo", 0.8292, 0.4909, 0.0523], ["S", 0.4954, 0.1582, 0.9968], ["S", 0.4958, 0.1578, 0.1075], ["Mo", 0.9956, 0.8241, 0.0515], ["S", 0.6634, 0.4914, 0.9973], ["S", 0.6627, 0.4911, 0.1078], ["Mo", 0.9954, 0.3242, 0.0517], ["S", 0.6622, 0.9912, 0.9963], ["S", 0.6625, 0.9909, 0.1071], ["O", 0.7945, 0.4256, 0.4357], ["Al", 0.7102, 0.2522, 0.4536], ["O", 0.4632, 0.3845, 0.3336], ["O", 0.7539, 0.2237, 0.7977], ["O", 0.4144, 0.6836, 0.7064], ["O", 0.4378, 0.147, 0.8394], ["O", 0.9958, 0.3379, 0.547], ["O", 0.8402, 0.8159, 0.5194], ["Si", 0.0171, 0.8557, 0.8038], ["O", 0.2542, 0.6766, 0.6324], ["Si", 0.5543, 0.4009, 0.7611], ["O", 0.454, 0.3742, 0.2073], ["O", 0.6118, 0.0142, 0.8568], ["O", 0.5162, 0.1512, 0.6568], ["O", 0.5335, 0.4912, 0.419], ["Si", 0.9068, 0.8322, 0.4674], ["Si", 0.9047, 0.2406, 0.3198], ["Si", 0.7937, 0.3352, 0.7561], ["O", 0.1435, 0.268, 0.8135], ["O", 0.7189, 0.9195, 0.5821], ["O", 0.6893, 0.9562, 0.3797], ["O", 0.5132, 0.3536, 0.9057], ["O", 0.3281, 0.009, 0.4806], ["O", 0.7487, 0.8552, 0.283], ["Si", 0.2414, 0.679, 0.3943], ["O", 0.9228, 0.9186, 0.607], ["O", 0.5925, 0.4057, 0.8169], ["O", 0.6938, 0.2762, 0.8784], ["O", 0.8034, 0.6653, 0.4424], ["O", 0.185, 0.6905, 0.7643], ["Si", 0.4081, 0.4705, 0.2353], ["Si", 0.0276, 0.3267, 0.6924], ["Al", 0.8784, 0.032, 0.3895], ["O", 0.9152, 0.4917, 0.772], ["O", 0.6581, 0.3458, 0.7372], ["Si", 0.7783, 0.8972, 0.6339], ["O", 0.5527, 0.5926, 0.2605], ["O", 0.2198, 0.6856, 0.3356], ["Si", 0.5527, 0.3709, 0.5305], ["O", 0.9736, 0.9861, 0.348], ["Si", 0.9296, 0.3331, 0.5979], ["O", 0.2288, 0.804, 0.4201], ["O", 0.6132, 0.139, 0.409], ["Si", 0.1382, 0.016, 0.3533], ["O", 0.0989, 0.4953, 0.695], ["O", 0.7253, 0.5325, 0.3595], ["O", 0.8089, 0.192, 0.4815], ["Si", 0.5503, 0.8471, 0.8507], ["Si", 0.6281, 0.6025, 0.459], ["Si", 0.9575, 0.2249, 0.5035], ["Si", 0.2948, 0.3207, 0.3257], ["O", 0.1936, 0.0313, 0.4071], ["O", 0.9793, 0.6242, 0.3761], ["Al", 0.597, 0.2113, 0.6008], ["Al", 0.5916, 0.6847, 0.7071], ["O", 0.401, 0.7221, 0.401], ["Si", 0.2432, 0.3313, 0.7639], ["O", 0.944, 0.1494, 0.285], ["O", 0.2987, 0.1015, 0.2056], ["O", 0.3751, 0.3068, 0.7572], ["O", 0.1257, 0.9118, 0.7597], ["O", 0.137, 0.8826, 0.3317], ["Si", 0.425, 0.1262, 0.5169], ["O", 0.8206, 0.0141, 0.6748], ["Al", 0.359, 0.8329, 0.3014], ["Al", 0.5713, 0.7793, 0.3989], ["O", 0.4393, 0.7797, 0.8084], ["O", 0.2636, 0.8712, 0.2588], ["O", 0.3454, 0.8851, 0.6991], ["Al", 0.17, 0.8152, 0.7239], ["Al", 0.9811, 0.1121, 0.8304], ["O", 0.2864, 0.3863, 0.2755], ["O", 0.5863, 0.6724, 0.3493], ["Si", 0.5916, 0.7328, 0.2895], ["Si", 0.0901, 0.5953, 0.6528], ["O", 0.8558, 0.7805, 0.7826], ["O", 0.8727, 0.2647, 0.721], ["O", 0.6713, 0.7415, 0.654], ["Si", 0.8618, 0.9403, 0.5559], ["O", 0.9811, 0.4975, 0.6136], ["O", 0.4742, 0.0788, 0.5626], ["Si", 0.5134, 0.0243, 0.6826], ["O", 0.3158, 0.4612, 0.8852], ["O", 0.0063, 0.2823, 0.638], ["Al", 0.7633, 0.0413, 0.7276], ["Si", 0.8344, 0.5533, 0.4019], ["O", 0.2311, 0.3583, 0.3699], ["O", 0.076, 0.2783, 0.4634], ["Si", 0.5603, 0.2958, 0.8612], ["Si", 0.3824, 0.7736, 0.6657], ["O", 0.0282, 0.7233, 0.8269], ["O", 0.3458, 0.5414, 0.1993], ["Si", 0.5728, 0.5154, 0.3627], ["O", 0.3851, 0.2501, 0.5285], ["O", 0.6857, 0.8264, 0.839], ["Al", 0.031, 0.5817, 0.3218], ["O", 0.8611, 0.0329, 0.7803], ["O", 0.4678, 0.9693, 0.3391], ["Si", 0.6181, 0.0627, 0.3618], ["O", 0.4703, 0.7701, 0.284], ["O", 0.1014, 0.5203, 0.8375], ["O", 0.5827, 0.2601, 0.4936], ["Si", 0.2043, 0.9209, 0.4429], ["O", 0.5223, 0.9071, 0.6466], ["O", 0.6653, 0.833, 0.7447], ["Si", 0.1055, 0.8356, 0.2752], ["O", 0.7343, 0.1672, 0.3239], ["Al", 0.2033, 0.4427, 0.8413], ["O", 0.8982, 0.9481, 0.4371], ["O", 0.2309, 0.153, 0.3217], ["O", 0.0354, 0.9277, 0.2556], ["Al", 0.1065, 0.3552, 0.408], ["O", 0.4701, 0.7626, 0.898], ["O", 0.9464, 0.214, 0.3767], ["O", 0.2933, 0.4953, 0.7811], ["O", 0.0251, 0.9798, 0.8372], ["O", 0.0047, 0.6682, 0.2751], ["O", 0.617, 0.373, 0.5808], ["O", 0.8895, 0.1759, 0.8638], ["O", 0.9787, 0.4059, 0.3135], ["O", 0.9493, 0.0871, 0.5292], ["O", 0.0569, 0.8442, 0.4717], ["O", 0.6192, 0.7404, 0.4532], ["O", 0.1315, 0.2841, 0.7207], ["O", 0.6, 0.5228, 0.5087], ["O", 0.5828, 0.5451, 0.7371], ["Al", 0.9249, 0.9805, 0.2838], ["O", 0.6104, 0.0506, 0.7272], ["O", 0.0659, 0.711, 0.6784], ["Si", 0.7431, 0.1743, 0.8526], ["O", 0.1357, 0.5238, 0.4124], ["O", 0.765, 0.2364, 0.6033], ["Si", 0.7664, 0.8572, 0.7892], ["Al", 0.3373, 0.669, 0.7652], ["Si", 0.051, 0.6018, 0.8031], ["H", 0.3251, 0.0401, 0.2219], ["H", 0.3223, 0.6071, 0.213], ["H", 0.3957, 0.2707, 0.2073], ["H", 0.2032, 0.0669, 0.2163], ["H", 0.3641, 0.5504, 0.9016], ["H", 0.4465, 0.3857, 0.9002], ["H", 0.5088, 0.8001, 0.9288], ["H", 0.4183, 0.0631, 0.8561]]}, "definitions": "The barrier for holes is the channel's valence edge less the insulator's, and that for electrons is the insulator's conduction edge less the channel's. By our own rule, the glass's valence edge passes over one filled level for every 20 anions, which in oxides usually puts it 0.2 to 0.7 eV under the highest, and with nitrogen can put it further. Its conduction edge passes over up to as many empty levels that are spread over fewer than ten atoms.", "run_times": ["r²SCAN and HSE06 on the channel in our DFT code, 2 runs (3 to 12 atoms): 8 to 30 s each on 16 vCPUs (AMD EPYC, Intel Xeon).", "melt, quench and vibrations of the glass with PET-MAD, 6 runs (114 atoms): 998 to 3,211 s each on 4 vCPUs (AMD EPYC, Intel Xeon).", "r²SCAN relaxation of the glass in our DFT code, 6 runs (114 atoms): 89 to 119 s each on 16 vCPUs (AMD EPYC).", "levels of the glass in our DFT code, once with HSE06 and twice with dielectric-dependent PBE0, 6 runs (114 atoms): 182 to 553 s each on 16 vCPUs (AMD EPYC).", "melt and quench of the film with PET-MAD, 16 runs (143 atoms): 2,276 to 3,042 s each on 4 vCPUs (AMD EPYC).", "relaxation of the sheet on the film with PET-MAD and D3, 16 runs (179 atoms): 385 to 2,686 s each on 4 vCPUs (AMD EPYC).", "r²SCAN+rVV10 relaxation of the stack in our DFT code, 16 runs (179 atoms): 62 to 176 s each on 16 vCPUs (AMD EPYC, Intel Xeon)."]}